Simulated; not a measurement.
{"formula": "YCu2O4", "space_group": "C2/c", "property": "Raman spectrum", "method": {"name": "harmonic modes at Γ, from force constants by displacements in r²SCAN", "program": "The DFT code, with our own scripts for the modes and their symmetries", "known_error": "In our tests on 11 magnets with a gap, ten of them with a U, half of 62 measured Raman lines were met within 1.2%, and nine in ten within 3.8%."}, "notes": ["Only a few kinds of bond are examined in naming a mode's motion, so it may also stretch others.", "Scattering by magnons is left out.", "The remaining notes are on the crystal's structure and ground state.", "r²SCAN can choose the wrong magnetic order, or give one to a crystal that really has none."], "caution": "The crystal's structure or ground state is in some doubt; see the notes after the results.", "structure": {"cell": {"a": 7.843, "b": 9.561, "c": 5.599, "beta": 133.68}, "sites": [["Y", "4e", 0, 0.3752, 0.25], ["Cu", "4a", 0, 0, 0], ["Cu", "4c", 0.25, 0.25, 0], ["O", "8f", 0.154, 0.1786, 0.1954], ["O", "8f", 0.2106, 0.425, 0.0995]], "relaxed_in": "r²SCAN", "starting_structure": "a calculated one from the Materials Project"}, "values": {"lines_allowed_by_symmetry": 15, "strongest_line_cm-1": null, "strongest_line_percent_of_area": null, "strongest_line_efficiency_1e-9_per_cm_per_sr": null, "total_efficiency_1e-9_per_cm_per_sr": null, "lines": [{"frequency_cm-1": 189, "symmetry": "Bg", "kinetic_energy_and_motion": "Y 98%"}, {"frequency_cm-1": 198, "symmetry": "Bg", "kinetic_energy_and_motion": "Y 98%"}, {"frequency_cm-1": 210, "symmetry": "Ag", "kinetic_energy_and_motion": "Y 98%"}, {"frequency_cm-1": 294, "symmetry": "Ag", "kinetic_energy_and_motion": "O 99%"}, {"frequency_cm-1": 324, "symmetry": "Bg", "kinetic_energy_and_motion": "O 98%"}, {"frequency_cm-1": 333, "symmetry": "Ag", "kinetic_energy_and_motion": "O 100%"}, {"frequency_cm-1": 333, "symmetry": "Bg", "kinetic_energy_and_motion": "O 99%"}, {"frequency_cm-1": 395, "symmetry": "Bg", "kinetic_energy_and_motion": "O 99%; stretches Cu–O"}, {"frequency_cm-1": 436, "symmetry": "Ag", "kinetic_energy_and_motion": "O 100%; stretches Cu–O"}, {"frequency_cm-1": 478, "symmetry": "Bg", "kinetic_energy_and_motion": "O 100%"}, {"frequency_cm-1": 510, "symmetry": "Ag", "kinetic_energy_and_motion": "O 100%; stretches Cu–O"}, {"frequency_cm-1": 531, "symmetry": "Ag", "kinetic_energy_and_motion": "O 100%; stretches Cu–O"}, {"frequency_cm-1": 533, "symmetry": "Bg", "kinetic_energy_and_motion": "O 100%; stretches Cu–O"}, {"frequency_cm-1": 550, "symmetry": "Bg", "kinetic_energy_and_motion": "O 100%; stretches Cu–O"}, {"frequency_cm-1": 598, "symmetry": "Ag", "kinetic_energy_and_motion": "O 100%; stretches Cu–O"}], "optical_modes_by_where_symmetry_allows_them": {"Raman": "7Ag + 8Bg", "infrared": "12Au + 12Bu"}}, "ground_state": {"method": "r²SCAN", "program": "dft", "energy_above_hull_meV_per_atom": 0, "magnetic_order": "antiferromagnetic"}, "notes_on_the_results": {"notes": ["The lines' areas aren't calculated. The DFT code gives a magnet's only in a GGA, and in PBEsol without a U this one has no gap, or almost none.", "A separate calculation of its harmonic spectrum, by frozen waves, found no imaginary mode at its own wavevectors.", "The remaining notes are on the crystal's structure and ground state.", "Without a U, the gap in r²SCAN of a compound with moments on an open d shell can be several times too narrow."]}, "run_times": {"this_property": ["r²SCAN finite-difference Γ-point phonons with their ground state (14 atoms, 245 k-points, spin-polarised): 11 min on 16 vCPUs (AMD EPYC).", "PBEsol single point (14 atoms, 60 k-points, spin-polarised): 12 s on 4 vCPUs (AMD EPYC).", "Together these used 3.0 vCPU-hours."]}}